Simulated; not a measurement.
{"formula": "NbVWMo", "space_group": "F-43m", "property": "relaxed structure and formation energy", "method": {"name": "r²SCAN", "program": "dft", "known_error": "On alloys and other crystals with few anions or none in our tests, it missed measured formation enthalpies by 0.05 eV per atom and volumes by 1.5% on average. Its competing phases and elements may have used any of our builds. Put on one zero, their energies agreed within 0.13 meV per atom in nine of ten, but about one magnetic run in fifty ended in another state."}, "notes": ["A learned potential took the relaxation's first steps, and DFT finished it. No distortion of lower symmetry was looked for, except any that an order of spins or orbitals brings, so the crystal may be unstable against one.", "The values with spin–orbit coupling rest on a further run, with no atom moved. All the others leave it out.", "The hull is built from a list of measured and predicted phases of these elements, in the same method. Most of those were relaxed by a learned potential and then loosely by DFT, which in a few left the potential's cell as it was.", "In our tests the cohesive energies of 22 transition metals missed by 0.4 eV per atom on average, and a compound carries its elements' errors in proportion.", "The states at the Fermi level are averaged over about 0.1 eV.", "The formation energy is relative to bcc Nb, bcc V, bcc W and bcc Mo.", "Our list of phases has no other structure of this formula, so none was compared."], "structure": {"cell": {"a": 6.3}, "sites": [["Nb", "4a", 0, 0, 0], ["V", "4c", 0.25, 0.25, 0.25], ["W", "4d", 0.75, 0.75, 0.75], ["Mo", "4b", 0.5, 0.5, 0.5]], "relaxed_in": "r²SCAN", "before_relaxation": {"source": "a calculated one from the Open Quantum Materials Database", "space_group": "F-43m", "cell": {"a": 6.322}, "sites": [["Nb", "4a", 0, 0, 0], ["V", "4c", 0.25, 0.25, 0.25], ["W", "4d", 0.75, 0.75, 0.75], ["Mo", "4b", 0.5, 0.5, 0.5]]}}, "values": {"formation_energy_eV_per_atom": -0.054, "energy_above_hull_meV_per_atom": 58, "cohesive_energy_eV_per_atom": 6.23, "band_gap_eV": 0.0, "states_at_fermi_level_per_eV_per_atom": 0.72, "unenhanced_sommerfeld_coefficient_mJ_per_K2_per_mol_of_atoms": 1.71, "density_g_per_cm3": 11.25, "volume_Å3_per_atom": 15.63, "magnetic_order": "none", "formation_energy_with_spin_orbit_eV_per_atom": -0.045, "band_gap_with_spin_orbit_eV": 0.0, "states_at_fermi_level_with_spin_orbit_per_eV_per_atom": 0.73, "dimensions_of_bonding": 3, "is_polar": false, "nearest_neighbours_Å": {"Nb–W": 2.73, "V–Mo": 2.73}, "neighbours": {"Nb": "4 W at 2.73 Å, 4 V at 2.73 Å and 6 Mo at 3.15 Å", "V": "4 Mo at 2.73 Å, 4 Nb at 2.73 Å and 6 W at 3.15 Å", "W": "4 Nb at 2.73 Å, 4 Mo at 2.73 Å and 6 V at 3.15 Å", "Mo": "4 V at 2.73 Å, 4 W at 2.73 Å and 6 Nb at 3.15 Å"}, "lowest_mixture_of_other_formulas": [{"formula": "NbMo", "space_group": "Pm-3m", "share_of_atoms": 0.389, "formation_energy_eV_per_atom": -0.13, "structure_is_from": "OQMD"}, {"formula": "VW2", "space_group": "I4/mmm", "share_of_atoms": 0.333, "formation_energy_eV_per_atom": -0.096, "structure_is_from": "OQMD"}, {"formula": "Nb2V3W", "space_group": "R-3m", "share_of_atoms": 0.167, "formation_energy_eV_per_atom": -0.089, "structure_is_from": "Alexandria"}, {"formula": "VMo", "space_group": "Pm-3m", "share_of_atoms": 0.111, "formation_energy_eV_per_atom": -0.13, "structure_is_from": "OQMD"}], "energy_above_that_mixture_meV_per_atom": 58}, "notes_on_the_results": {"notes": ["No lower state came from starting with parallel or opposed spins."]}, "run_times": {"relaxation_and_ground_state": ["The learned potential PET-OMat, first guess at the structure, which DFT may not use (4 atoms): 9 s on 4 vCPUs (AMD EPYC).", "r²SCAN single point, 7 runs: from 5 s (4 atoms, 8×8×8 k-mesh, light settings) to 23 s (8 atoms, 256 k-points, spin-polarised, light settings) on 4 vCPUs (Intel Xeon), summing to 99 s.", "r²SCAN relaxation, 2 runs (4 atoms, 4 steps): 20 s (15×15×15 k-mesh) and 21 s (9×9×9 k-mesh) on 4 vCPUs (Intel Xeon).", "r²SCAN single point with band energies (4 atoms, 9×9×9 k-mesh, bands at 132 k-points): 12 s on 4 vCPUs (Intel Xeon).", "r²SCAN single point with density of states (4 atoms, 13×13×13 k-mesh): 11 s on 4 vCPUs (Intel Xeon).", "r²SCAN+SOC single point with density of states (4 atoms, 13×13×13 k-mesh): 19 s on 16 vCPUs (Intel Xeon).", "Together these used 17 vCPU-minutes."]}}